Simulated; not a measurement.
{"material": "amorphous Si₀.₈Al₀.₂O₁.₆₃N₀.₁₈ on 4H-SiC", "family": "amorphous insulators on GaN and silicon carbide", "design": {"channel": "4H-SiC", "host": "Si", "guest": "Al", "share": 0.2, "nitrogen": 0.1}, "what": "one cell of amorphous Si₀.₈Al₀.₂O₁.₆₃N₀.₁₈", "formula": "Al8N8O68Si34", "method": "Quenched from the melt with the learned potential PET-MAD, which also gave the vibrations, and relaxed with its cell in r²SCAN (our DFT code). The gap with vibrations is from one snapshot, so its difference from the gap at rest is noisy. A gap is at Γ. It passes over one filled level for every 20 anions, and up to as many empty ones that are spread over fewer than ten atoms. The optical permittivity is from r²SCAN in VASP.", "check_against_measurements": {"summary": "Barriers for holes were compared with 18 photoemission values from three groups, mostly of simple oxides on GaN. A change of insulator within one group's values was 0.63 eV off, against 1.03 eV for predicting no change, but among the metal oxides alone it was hardly better than predicting no change. Barriers for electrons failed the same check (1.6 eV off, no better than no change), and oxynitrides, the interface's own dipole and the other properties are unchecked.", "properties": {"barrier for holes": {"bar": "missed, with an error in a change of 0.63 eV, where 0.5 was allowed and predicting no change gives 1.03", "least_change_taken_as_resolved": "0.65 eV"}}, "failed": {"barrier for electrons": "an error in a change of 1.63 eV, against a bar of 0.50 and 1.60 for predicting no change"}}, "known_limit": "Against 12 measured cases on GaN and SiC, ten of this method's conduction edges were within about 0.8 eV, as often high as low. MgO's was about 3 eV too low, and that of an oxide of Al and Ti 1.5 eV too high. So a change in the barrier for electrons between insulators was no better than predicting none.", "caveats": ["By our own rule, a cell is partly crystallised if its cations' strongest Bragg peak is over half a perfect crystal's. Glassy ones have 0.15 to 0.4 of it, and some lie between.", "The hybrid's gaps of these glasses can miss those of real films by about 2 eV either way. Silica's is 9.9 eV against a measured 8.9 (Afanas'ev and Stesmans, 2000), and MgO's barriers on GaN are 2.3 eV for holes and 0.1 for electrons, against a measured 1.2 and 2.8 (Supardan and colleagues, 2019)."], "quench_ps": 14.7, "partly_crystallised": false, "density_g_cm3": 2.431, "optical_permittivity_zz": 2.385, "gap_ev": {"r2scan": 4.776, "hse06": 5.788, "dielectric_dependent_pbe0": 8.172, "dielectric_dependent_pbe0_with_vibrations": 7.993}, "cations": {"Al": {"anions_around": 4.0, "median_bond_angstrom": 1.775}, "Si": {"anions_around": 4.0, "median_bond_angstrom": 1.63}}, "largest_force_left_ev_angstrom": 0.024, "structure_from_learned_potential": {"lattice_angstrom": [[11.762, 0.0, 0.0], [0.0, 11.762, 0.0], [0.0, 0.0, 11.762]], "sites_fractional": [["O", 0.6646, 0.603, 0.4097], ["Si", 0.0424, 0.6341, 0.8071], ["O", 0.5963, 0.2391, 0.1465], ["O", 0.2966, 0.4653, 0.8486], ["Si", 0.6719, 0.2794, 0.2545], ["O", 0.0888, 0.1669, 0.7004], ["Si", 0.3823, 0.9727, 0.1421], ["O", 0.7445, 0.3882, 0.2191], ["O", 0.763, 0.8739, 0.5971], ["Al", 0.5487, 0.6378, 0.8966], ["O", 0.1687, 0.3768, 0.0205], ["O", 0.1688, 0.9593, 0.7395], ["N", 0.4578, 0.2751, 0.7427], ["O", 0.8265, 0.5561, 0.5469], ["O", 0.297, 0.6426, 0.6861], ["O", 0.9622, 0.3703, 0.1581], ["O", 0.0971, 0.6627, 0.3802], ["O", 0.5851, 0.3411, 0.3638], ["Si", 0.8761, 0.9293, 0.5481], ["Si", 0.8375, 0.8498, 0.3158], ["O", 0.1238, 0.3138, 0.2683], ["O", 0.4895, 0.8986, 0.1022], ["O", 0.9595, 0.3909, 0.6114], ["O", 0.4823, 0.5295, 0.7784], ["O", 0.2856, 0.1594, 0.6015], ["Si", 0.3637, 0.1019, 0.9319], ["Si", 0.4391, 0.3657, 0.3251], ["O", 0.7061, 0.898, 0.1057], ["Si", 0.4189, 0.868, 0.4938], ["Al", 0.0881, 0.2927, 0.1096], ["O", 0.6164, 0.2478, 0.5777], ["Si", 0.1547, 0.6409, 0.2589], ["O", 0.6364, 0.1149, 0.7479], ["Al", 0.8496, 0.1021, 0.358], ["Si", 0.6489, 0.3509, 0.4972], ["O", 0.4202, 0.4926, 0.3794], ["N", 0.3612, 0.7252, 0.4617], ["Si", 0.3937, 0.6312, 0.3534], ["O", 0.9737, 0.9175, 0.6426], ["Si", 0.0702, 0.4256, 0.6853], ["O", 0.0534, 0.0508, 0.8987], ["O", 0.2057, 0.1109, 0.3185], ["O", 0.3612, 0.8549, 0.6216], ["Si", 0.818, 0.6739, 0.1299], ["O", 0.8559, 0.5527, 0.065], ["Si", 0.3579, 0.5923, 0.7974], ["O", 0.556, 0.8572, 0.5083], ["Si", 0.8364, 0.8674, 0.0769], ["N", 0.4322, 0.0478, 0.8171], ["Si", 0.6364, 0.8288, 0.6156], ["Si", 0.1671, 0.226, 0.5999], ["O", 0.6718, 0.3415, 0.783], ["O", 0.3975, 0.6726, 0.8981], ["O", 0.9111, 0.602, 0.8362], ["N", 0.6877, 0.5555, 0.8962], ["Si", 0.1579, 0.873, 0.2041], ["Si", 0.0276, 0.0359, 0.0332], ["O", 0.123, 0.5822, 0.9091], ["O", 0.1338, 0.7406, 0.1677], ["O", 0.9027, 0.9767, 0.0326], ["O", 0.7842, 0.3513, 0.4726], ["O", 0.8602, 0.0524, 0.4982], ["Si", 0.029, 0.4209, 0.2728], ["Si", 0.4933, 0.3012, 0.0758], ["O", 0.0415, 0.1617, 0.0814], ["N", 0.1471, 0.7897, 0.5745], ["O", 0.8401, 0.9782, 0.2806], ["Si", 0.8122, 0.6191, 0.9287], ["O", 0.4328, 0.3686, 0.1853], ["O", 0.2901, 0.6193, 0.2646], ["Si", 0.1024, 0.1894, 0.3489], ["Si", 0.6405, 0.6898, 0.3079], ["Si", 0.8859, 0.4376, 0.5056], ["N", 0.8857, 0.7822, 0.1968], ["O", 0.5875, 0.8899, 0.7282], ["O", 0.1029, 0.2253, 0.4808], ["O", 0.7762, 0.3551, 0.978], ["O", 0.7102, 0.8032, 0.3445], ["O", 0.3821, 0.2556, 0.3784], ["Al", 0.3682, 0.1542, 0.7216], ["Si", 0.596, 0.2446, 0.7167], ["O", 0.6163, 0.9817, 0.9294], ["Si", 0.6713, 0.4077, 0.9071], ["Si", 0.5976, 0.8808, 0.0219], ["O", 0.1789, 0.3622, 0.6296], ["O", 0.6183, 0.4677, 0.5639], ["O", 0.9642, 0.4429, 0.3896], ["O", 0.4091, 0.213, 0.0049], ["O", 0.5044, 0.6904, 0.2914], ["N", 0.823, 0.7435, 0.9987], ["O", 0.2942, 0.8891, 0.2052], ["O", 0.6495, 0.6883, 0.6245], ["O", 0.1079, 0.8928, 0.3293], ["O", 0.3863, 0.9833, 0.4317], ["O", 0.0922, 0.5257, 0.2155], ["Si", 0.6895, 0.5849, 0.5423], ["Al", 0.0755, 0.7964, 0.4352], ["Al", 0.8278, 0.4072, 0.1024], ["Si", 0.0903, 0.8583, 0.6868], ["O", 0.4167, 0.0784, 0.2192], ["O", 0.9166, 0.8356, 0.4402], ["O", 0.9747, 0.1657, 0.316], ["O", 0.0735, 0.5635, 0.6912], ["N", 0.5366, 0.3887, 0.9668], ["O", 0.5928, 0.7609, 0.9597], ["O", 0.0614, 0.7679, 0.7896], ["Si", 0.5688, 0.0064, 0.8036], ["Al", 0.352, 0.1064, 0.3493], ["O", 0.6998, 0.6409, 0.1923], ["O", 0.3183, 0.0142, 0.0242], ["Al", 0.4449, 0.3915, 0.8375], ["Si", 0.1361, 0.0802, 0.7965], ["Si", 0.2841, 0.7429, 0.5875], ["Si", 0.1638, 0.4492, 0.9067], ["O", 0.2529, 0.1482, 0.8464], ["O", 0.1048, 0.9501, 0.1043], ["O", 0.0768, 0.3863, 0.819], ["O", 0.7309, 0.1804, 0.3206]]}, "structure_after_r2scan": {"lattice_angstrom": [[11.977, -0.01, -0.103], [-0.01, 11.624, -0.041], [-0.103, -0.041, 11.634]], "sites_fractional": [["O", 0.6673, 0.5968, 0.4048], ["Si", 0.0406, 0.633, 0.8093], ["O", 0.5974, 0.2379, 0.1437], ["O", 0.2971, 0.4665, 0.8497], ["Si", 0.6735, 0.2791, 0.2528], ["O", 0.0893, 0.167, 0.7006], ["Si", 0.3851, 0.9692, 0.1445], ["O", 0.746, 0.3885, 0.219], ["O", 0.762, 0.8831, 0.5951], ["Al", 0.5491, 0.6372, 0.9], ["O", 0.1722, 0.3778, 0.0231], ["O", 0.1699, 0.9578, 0.7421], ["N", 0.4552, 0.2755, 0.7358], ["O", 0.8282, 0.5562, 0.5467], ["O", 0.2953, 0.6492, 0.6922], ["O", 0.9615, 0.3706, 0.1555], ["O", 0.1011, 0.6644, 0.3811], ["O", 0.5874, 0.34, 0.3613], ["Si", 0.8775, 0.9325, 0.5501], ["Si", 0.835, 0.8475, 0.3184], ["O", 0.1206, 0.3143, 0.2701], ["O", 0.4944, 0.8957, 0.1136], ["O", 0.9587, 0.3868, 0.6124], ["O", 0.4791, 0.533, 0.7773], ["O", 0.2803, 0.1575, 0.5982], ["Si", 0.3649, 0.0974, 0.9296], ["Si", 0.4429, 0.3659, 0.3246], ["O", 0.7087, 0.9043, 0.1049], ["Si", 0.4192, 0.8699, 0.4964], ["Al", 0.0886, 0.2957, 0.1092], ["O", 0.6134, 0.2443, 0.5735], ["Si", 0.1569, 0.6401, 0.2596], ["O", 0.6296, 0.1136, 0.7474], ["Al", 0.8524, 0.1034, 0.3569], ["Si", 0.6509, 0.3489, 0.4966], ["O", 0.425, 0.4936, 0.3802], ["N", 0.3612, 0.7271, 0.4643], ["Si", 0.3944, 0.6321, 0.3549], ["O", 0.9733, 0.9168, 0.6464], ["Si", 0.0699, 0.4241, 0.6844], ["O", 0.0519, 0.0498, 0.8962], ["O", 0.207, 0.1132, 0.3161], ["O", 0.3611, 0.8605, 0.6239], ["Si", 0.8108, 0.6734, 0.128], ["O", 0.8516, 0.5519, 0.0646], ["Si", 0.3577, 0.5954, 0.8022], ["O", 0.5543, 0.8596, 0.5104], ["Si", 0.8357, 0.8686, 0.0782], ["N", 0.4286, 0.0444, 0.8116], ["Si", 0.6397, 0.8321, 0.6149], ["Si", 0.1641, 0.2244, 0.5984], ["O", 0.6664, 0.3417, 0.7795], ["O", 0.4002, 0.6714, 0.9078], ["O", 0.9119, 0.5995, 0.838], ["N", 0.6867, 0.556, 0.8936], ["Si", 0.161, 0.8736, 0.2033], ["Si", 0.0293, 0.0352, 0.032], ["O", 0.1236, 0.5828, 0.9113], ["O", 0.1362, 0.7396, 0.1664], ["O", 0.9064, 0.9761, 0.0361], ["O", 0.7839, 0.3476, 0.4743], ["O", 0.8674, 0.0573, 0.4995], ["Si", 0.0266, 0.4213, 0.2736], ["Si", 0.4951, 0.3006, 0.0731], ["O", 0.0446, 0.1629, 0.0797], ["N", 0.1479, 0.7922, 0.5754], ["O", 0.837, 0.9766, 0.2822], ["Si", 0.8106, 0.6191, 0.9252], ["O", 0.4364, 0.3684, 0.1837], ["O", 0.2899, 0.6164, 0.2665], ["Si", 0.1011, 0.1864, 0.3457], ["Si", 0.6384, 0.6886, 0.3068], ["Si", 0.8849, 0.4352, 0.5061], ["N", 0.8812, 0.7792, 0.1986], ["O", 0.5922, 0.8872, 0.732], ["O", 0.097, 0.2204, 0.4794], ["O", 0.7723, 0.352, 0.9763], ["O", 0.7101, 0.8012, 0.3477], ["O", 0.385, 0.2576, 0.3799], ["Al", 0.3659, 0.153, 0.7173], ["Si", 0.5907, 0.2438, 0.7131], ["O", 0.6049, 0.9878, 0.9352], ["Si", 0.6692, 0.4073, 0.9053], ["Si", 0.5968, 0.8836, 0.0269], ["O", 0.1761, 0.3631, 0.6255], ["O", 0.6231, 0.4671, 0.5647], ["O", 0.9602, 0.4429, 0.3891], ["O", 0.4111, 0.2109, 0.0022], ["O", 0.504, 0.6917, 0.2947], ["N", 0.8191, 0.7447, 0.9967], ["O", 0.2955, 0.8878, 0.2071], ["O", 0.6566, 0.691, 0.6203], ["O", 0.1081, 0.8951, 0.3276], ["O", 0.3872, 0.9864, 0.4336], ["O", 0.0916, 0.5248, 0.2167], ["Si", 0.6936, 0.5842, 0.5399], ["Al", 0.0755, 0.7994, 0.4347], ["Al", 0.827, 0.4046, 0.1014], ["Si", 0.0895, 0.8574, 0.689], ["O", 0.4149, 0.0801, 0.2196], ["O", 0.917, 0.8357, 0.4422], ["O", 0.976, 0.1606, 0.3089], ["O", 0.0709, 0.5635, 0.6913], ["N", 0.5369, 0.3899, 0.9648], ["O", 0.593, 0.7632, 0.9618], ["O", 0.0594, 0.768, 0.7923], ["Si", 0.5638, 0.0054, 0.8042], ["Al", 0.3509, 0.1085, 0.3498], ["O", 0.6934, 0.6421, 0.1876], ["O", 0.3259, 0.006, 0.0213], ["Al", 0.4448, 0.3923, 0.8337], ["Si", 0.1369, 0.0802, 0.7978], ["Si", 0.2836, 0.7476, 0.5897], ["Si", 0.1675, 0.4499, 0.9076], ["O", 0.2533, 0.1469, 0.8477], ["O", 0.1107, 0.9506, 0.1005], ["O", 0.0812, 0.3843, 0.8189], ["O", 0.7341, 0.1803, 0.3192]]}, "run_times": ["r²SCAN and HSE06 on the channel's crystal in our DFT code (8 atoms): 8 s on 16 vCPUs (Intel Xeon).", "melt, quench and vibrations of the glass with PET-MAD, 6 runs (118 atoms): 1,769 to 3,896 s each on 4 vCPUs (AMD EPYC).", "r²SCAN relaxation of the glass in our DFT code, 6 runs (118 atoms): 90 to 330 s each on 16 vCPUs (AMD EPYC, Intel Xeon).", "levels of the glass in our DFT code, once with HSE06 and twice with dielectric-dependent PBE0, 6 runs (118 atoms): 316 to 517 s each on 16 vCPUs (AMD EPYC, Intel Xeon).", "melt and quench of the insulator on the channel with PET-MAD, 10 runs (292 atoms): 755 to 5,074 s each on 16 vCPUs (AMD EPYC, Intel Xeon).", "r²SCAN relaxation of the stack in our DFT code, 10 runs (388 atoms): 154 to 394 s each on 16 vCPUs (AMD EPYC, Intel Xeon)."]}